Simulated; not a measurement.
{"formula": "Cs2HgCdBr6", "space_group": "P2_1/c", "property": "orbital make-up of the electronic states", "method": {"name": "r²SCAN+rVV10, with Löwdin's projections of the states", "program": "our DFT code", "known_error": "In our tests on 61 crystals, our DFT code and VASP agreed within 0.05 eV on a centre and 1 point on a share nine times in ten, but another choice of orbitals often changes a share by 10 to 60% of itself, and typically moves a centre by 0.1 eV, or by 0.3 for an early metal's d and 0.7 for a metal's p."}, "notes": ["Our DFT code projects the states on free atoms' orbitals, made orthogonal by Löwdin's method, and our own script averages over energy, so counts and shares are approximate.", "A shell's centre is the mean energy of the middle 80% of its filled states, over all its element's atoms, and its marks are the means around their 10% and 90% points. Its count includes its share of the bonds, so a formally empty shell has one too.", "In our tests against measurement (in arXiv:1505.05245 and arXiv:2007.11150), r²SCAN put the d states of Zn and Cd 1.6 to 3.2 eV too high.", "Energies are from the valence-band top, and states are counted down to −17 eV. A shell may have gaps between its marks, so its centre is a mean and needn't be a level. Weight in a distant band can pull a mark far out, and the centre too.", "The shares of the highest filled and the lowest empty state are means over any states that are degenerate with them. Those within 0.3 eV can differ, since a flatter band nearby can outweigh that state.", "The empty d shell of Cs isn't projected on, so the other atoms' shares take in part of that weight.", "These states are calculated without spin–orbit coupling, which would split Br 4p, Cs 5p and Hg 5d."], "caution": "Some of these results are doubtful; see the notes after them.", "values": {"filled_shells": {"Cs 5p": {"electrons_per_atom": 6.0, "centre_eV": -6.82, "lower_mark_eV": -6.9, "upper_mark_eV": -6.8}, "Hg 5d": {"electrons_per_atom": 10.0, "centre_eV": -5.89, "lower_mark_eV": -6.2, "upper_mark_eV": -4.7}, "Cd 4d": {"electrons_per_atom": 10.0, "centre_eV": -7.62, "lower_mark_eV": -7.7, "upper_mark_eV": -7.4}, "Br 4p": {"electrons_per_atom": 5.6, "centre_eV": -1.48, "lower_mark_eV": -3.7, "upper_mark_eV": -0.6}}, "shares_within_0.3_eV_of_the_valence_band_top_percent": {"Br 4p": 88, "Hg 5d": 8, "Cd 4d": 3, "the rest": 1}, "shares_within_0.3_eV_of_the_conduction_band_bottom_percent": {"Br 4p": 31, "Hg 5d": 1, "the rest": 67}, "shares_of_the_highest_filled_state_percent": {"Br 4p": 87, "Hg 5d": 10, "Cd 4d": 3}, "shares_of_the_lowest_empty_state_percent": {"Br 4p": 34, "Hg 5d": 3, "Cd 4d": 1, "the rest": 62}}, "structure": {"cell": {"a": 7.812, "b": 7.74, "c": 13.624, "beta": 124.83}, "sites": [["Cs", "4e", 0.2496, 0.0067, 0.7504], ["Hg", "2a", 0, 0, 0], ["Cd", "2d", 0.5, 0, 0.5], ["Br", "4e", 0.2133, 0.2339, 0.4928], ["Br", "4e", 0.2702, 0.7321, 0.4933], ["Br", "4e", 0.2712, -0.0011, 0.2575]], "relaxed_in": "r²SCAN+rVV10", "starting_structure": "a calculated one from the Alexandria database"}, "ground_state": {"method": "r²SCAN+rVV10", "program": "our DFT code", "energy_above_hull_meV_per_atom": 21, "magnetic_order": "none"}, "notes_on_the_results": {"notes": ["The highest energy at which Cs 5p holds most of the states is −6.76 eV, and the next band begins 0.40 eV above that.", "The rest of the states lies in shells that aren't named, such as most elements' outer s, or in no orbital, as between the atoms. At the conduction-band bottom it is so large that the named shells are a poor description. Most metals' empty p shells aren't projected on, so their neighbours' counts and shares take in part of that weight.", "The remaining notes are on the crystal's structure and ground state.", "At its size, the gap in r²SCAN+rVV10 is typically 20 to 40% too narrow, by our tests, and can be under half the real one."]}, "run_times": {"this_property": ["Our DFT code, r²SCAN+rVV10 single point with density of states (20 atoms, 48 k-points, 245-point k-mesh for the density of states): 72 s on 16 vCPUs (Intel Xeon)."]}}